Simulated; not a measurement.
{"material": "amorphous Si₁O₀.₈N₀.₈ on 3C-SiC", "family": "amorphous insulators on silicon, germanium and other cubic channels", "design": {"channel": "3C-SiC", "host": "Si", "guest": null, "share": 0.2, "nitrogen": 0.5}, "what": "one periodic stack of amorphous Si₁O₀.₈N₀.₈ and 3C-SiC(001), with two interfaces", "formula": "C60N40O40Si110", "method": "A stack is periodic, with two abrupt interfaces on 3C-SiC(001), and has no native oxide, interlayer, hydrogen or fixed charge. Both of the channel's faces end in Si. The insulator has just enough extra anions to take the electrons of the faces' cut bonds. The insulator was melted and quenched between the faces by the learned potential PET-MAD, with every mass set to 25 u, under restraints that keep the channel whole, its back bonds free of anions, the anions apart and the film unpolarised. Then r²SCAN relaxed it for up to about eight steps at one k-point, with the channel's inner planes held, and lined up the two sides by the potentials at their atoms. The insulator's edges are medians over 5 cells of the glass alone, which PET-MAD quenched and r²SCAN relaxed. They are from PBE0 with 1/ε∞ of exact exchange, in one snapshot of PET-MAD's zero-point and 300 K vibrations. The channel's edges are HSE06's at r²SCAN's lattice, with the valence edge raised as spin–orbit coupling raises r²SCAN's. The code is our DFT code, but for the channel's lattice and spin–orbit shift and the glass's ε∞, which are VASP's.", "check_against_measurements": {"summary": "This method failed its check, against internal photoemission from one group on 12 channels and photoemission from seven groups on silicon. Between channels, a change in the insulator's conduction edge over the channel's valence edge was 0.68 eV off (root mean square), where 0.5 was allowed and predicting no change gives 0.70. A change of insulator was 0.69 eV off for electrons, against 0.64, and 0.87 for holes, against 0.92. Without silica, both were about twice as far off as predicting no change. Against internal photoemission, the conduction edges of insulators other than silica lay 0.5 eV too low on silicon, on average, and 0.5 eV too high on germanium. Barriers for holes were 0.7 eV too high on average, and Al₂O₃'s and HfO₂'s on silicon 0.9 to 2.3 eV too high. Nine of the alloy channels weren't compared, SiGe among them. The channel's gap, which the barrier for electrons subtracts, is unchecked, as are the density, the permittivity and the bonds.", "properties": {}}, "caveats": ["The potential feels no long-range field, and it sets where the ions near the interface end up, and so the interface's dipole. Melting eight pairs again in r²SCAN moved their mean barriers by up to 0.7 eV, and the standard errors leave that out.", "A stack has a gap if r²SCAN gives it over 0.3 eV at its one k-point. The others are averaged in, and the mean is unsound if they are the majority.", "By our own rule, a cell is partly crystallised if its cations' strongest Bragg peak is over half a perfect crystal's. Glassy ones have 0.15 to 0.4 of it, and some lie between.", "The hybrid's gaps of these glasses can miss those of real films by about 2 eV either way. Silica's is 9.9 eV against a measured 8.9 (Afanas'ev and Stesmans, 2000)."], "against_photoemission": "This very pair wasn't compared. In the check's SiO₂ on 3C-SiC, the insulator's conduction edge over the channel's valence edge is within 0.1 eV of one group's measured value, and the barrier for holes is 1.09 eV above what follows from that group's gap of the insulator. Nitrogen moves the valence edge, and this design may miss by another amount.", "this_stack": {"electron_barrier_ev": 3.686, "hole_barrier_ev": 0.521, "r2scan_gap_at_one_k_point_ev": 1.194}, "mean_of_all_stacks": {"electron_barrier_ev": 3.466, "hole_barrier_ev": 0.74, "percent_with_a_gap": 80.0}, "partly_crystallised": false, "strongest_bragg_peak_of_the_cations": 0.243, "mean_atom_of_the_channel_faces": {"bonds_to_insulator_anions": 2.0, "bonds_to_insulator_cations": 0.0, "bonds_along_the_face": 0.0, "share_with_under_four_bonds": 0.0}, "largest_force_left_ev_angstrom": 0.075, "quench_ps": 13.8, "structure_from_learned_potential": {"lattice_angstrom": [[8.708, 4.354, 0.0], [-4.354, 8.708, 0.0], [0.0, 0.0, 31.37]], "sites_fractional": [["Si", 0.0268, 0.0004, 0.4192], ["Si", 0.3165, 0.1122, 0.4106], ["Si", 0.2058, 0.4062, 0.4139], ["Si", 0.5001, 0.5013, 0.4161], ["Si", 0.3759, 0.7942, 0.4154], ["Si", 0.6458, 0.9053, 0.4253], ["Si", 0.6046, 0.206, 0.4129], ["Si", 0.9044, 0.301, 0.4165], ["Si", 0.7962, 0.6001, 0.4179], ["Si", 0.0885, 0.6975, 0.415], ["C", 0.2541, 0.2574, 0.3786], ["C", 0.3428, 0.9504, 0.3803], ["C", 0.4463, 0.6507, 0.3821], ["C", 0.5523, 0.3553, 0.3803], ["C", 0.6419, 0.0473, 0.3824], ["C", 0.7379, 0.7566, 0.3876], ["C", 0.8529, 0.4515, 0.3826], ["C", 0.9531, 0.1447, 0.3848], ["C", 0.048, 0.8525, 0.3822], ["C", 0.1467, 0.5512, 0.381], ["Si", 0.1012, 0.2001, 0.3466], ["Si", 0.1961, 0.8999, 0.3457], ["Si", 0.2988, 0.5996, 0.3465], ["Si", 0.4041, 0.3034, 0.3453], ["Si", 0.4973, 0.9987, 0.3461], ["Si", 0.5973, 0.7019, 0.3481], ["Si", 0.7027, 0.4018, 0.3466], ["Si", 0.7985, 0.0952, 0.3485], ["Si", 0.8924, 0.804, 0.3491], ["Si", 0.9991, 0.5001, 0.3465], ["C", 0.15, 0.05, 0.3123], ["C", 0.45, 0.15, 0.3123], ["C", 0.35, 0.45, 0.3123], ["C", 0.65, 0.55, 0.3123], ["C", 0.55, 0.85, 0.3123], ["C", 0.85, 0.95, 0.3123], ["C", 0.75, 0.25, 0.3123], ["C", 0.05, 0.35, 0.3123], ["C", 0.95, 0.65, 0.3123], ["C", 0.25, 0.75, 0.3123], ["Si", 0.0, 0.0, 0.2776], ["Si", 0.3, 0.1, 0.2776], ["Si", 0.2, 0.4, 0.2776], ["Si", 0.5, 0.5, 0.2776], ["Si", 0.4, 0.8, 0.2776], ["Si", 0.7, 0.9, 0.2776], ["Si", 0.6, 0.2, 0.2776], ["Si", 0.9, 0.3, 0.2776], ["Si", 0.8, 0.6, 0.2776], ["Si", 0.1, 0.7, 0.2776], ["C", 0.25, 0.25, 0.2429], ["C", 0.35, 0.95, 0.2429], ["C", 0.45, 0.65, 0.2429], ["C", 0.55, 0.35, 0.2429], ["C", 0.65, 0.05, 0.2429], ["C", 0.75, 0.75, 0.2429], ["C", 0.85, 0.45, 0.2429], ["C", 0.95, 0.15, 0.2429], ["C", 0.05, 0.85, 0.2429], ["C", 0.15, 0.55, 0.2429], ["Si", 0.1, 0.2, 0.2082], ["Si", 0.2, 0.9, 0.2082], ["Si", 0.3, 0.6, 0.2082], ["Si", 0.4, 0.3, 0.2082], ["Si", 0.5, 1.0, 0.2082], ["Si", 0.6, 0.7, 0.2082], ["Si", 0.7, 0.4, 0.2082], ["Si", 0.8, 0.1, 0.2082], ["Si", 0.9, 0.8, 0.2082], ["Si", 1.0, 0.5, 0.2082], ["C", 0.15, 0.05, 0.1735], ["C", 0.45, 0.15, 0.1735], ["C", 0.35, 0.45, 0.1735], ["C", 0.65, 0.55, 0.1735], ["C", 0.55, 0.85, 0.1735], ["C", 0.85, 0.95, 0.1735], ["C", 0.75, 0.25, 0.1735], ["C", 0.05, 0.35, 0.1735], ["C", 0.95, 0.65, 0.1735], ["C", 0.25, 0.75, 0.1735], ["Si", 0.0, 0.0, 0.1388], ["Si", 0.3, 0.1, 0.1388], ["Si", 0.2, 0.4, 0.1388], ["Si", 0.5, 0.5, 0.1388], ["Si", 0.4, 0.8, 0.1388], ["Si", 0.7, 0.9, 0.1388], ["Si", 0.6, 0.2, 0.1388], ["Si", 0.9, 0.3, 0.1388], ["Si", 0.8, 0.6, 0.1388], ["Si", 0.1, 0.7, 0.1388], ["C", 0.25, 0.25, 0.1041], ["C", 0.35, 0.95, 0.1041], ["C", 0.45, 0.65, 0.1041], ["C", 0.55, 0.35, 0.1041], ["C", 0.65, 0.05, 0.1041], ["C", 0.75, 0.75, 0.1041], ["C", 0.85, 0.45, 0.1041], ["C", 0.95, 0.15, 0.1041], ["C", 0.05, 0.85, 0.1041], ["C", 0.15, 0.55, 0.1041], ["Si", 0.1, 0.2004, 0.0693], ["Si", 0.2, 0.8996, 0.0699], ["Si", 0.2992, 0.6008, 0.0692], ["Si", 0.3993, 0.3018, 0.0694], ["Si", 0.5002, 0.0003, 0.0693], ["Si", 0.601, 0.699, 0.0692], ["Si", 0.6992, 0.4032, 0.0694], ["Si", 0.7998, 0.1005, 0.0699], ["Si", 0.9005, 0.7964, 0.0695], ["Si", 0.9997, 0.5001, 0.07], ["C", 0.15, 0.0486, 0.0349], ["C", 0.4507, 0.1506, 0.0338], ["C", 0.3497, 0.45, 0.0344], ["C", 0.6494, 0.5514, 0.0324], ["C", 0.5508, 0.8497, 0.0337], ["C", 0.8493, 0.9502, 0.0353], ["C", 0.7508, 0.2526, 0.0346], ["C", 0.0505, 0.3533, 0.0347], ["C", 0.9486, 0.6441, 0.0342], ["C", 0.2484, 0.7525, 0.0352], ["Si", 0.0033, 0.9916, 0.0015], ["Si", 0.2989, 0.1008, 0.9997], ["Si", 0.1995, 0.4065, 0.9992], ["Si", 0.4952, 0.5038, 0.9988], ["Si", 0.3984, 0.801, 0.9998], ["Si", 0.7036, 0.8907, 0.0018], ["Si", 0.5973, 0.213, 0.0016], ["Si", 0.9019, 0.3053, 0.0016], ["Si", 0.8012, 0.5936, 0.9974], ["Si", 0.0994, 0.6979, 0.0005], ["O", 0.9884, 0.4803, 0.6374], ["Si", 0.8776, 0.2516, 0.5325], ["N", 0.2846, 0.259, 0.5096], ["Si", 0.8737, 0.3763, 0.9144], ["N", 0.8681, 0.5932, 0.8013], ["O", 0.7428, 0.0529, 0.7622], ["O", 0.3126, 0.4354, 0.6958], ["N", 0.3675, 0.754, 0.529], ["O", 0.6994, 0.1801, 0.6245], ["O", 0.7703, 0.2401, 0.9139], ["N", 0.4968, 0.0404, 0.5163], ["N", 0.1172, 0.6069, 0.8481], ["O", 0.4892, 0.6501, 0.6729], ["N", 0.3521, 0.9515, 0.9736], ["Si", 0.3829, 0.2834, 0.712], ["N", 0.9505, 0.1462, 0.9715], ["O", 0.2276, 0.7059, 0.6907], ["Si", 0.1364, 0.2278, 0.4822], ["N", 0.5316, 0.8942, 0.7993], ["Si", 0.076, 0.7785, 0.6862], ["O", 0.3155, 0.4408, 0.8113], ["O", 0.7545, 0.6242, 0.6494], ["N", 0.9028, 0.7254, 0.8885], ["O", 0.034, 0.3186, 0.9123], ["O", 0.5867, 0.752, 0.6003], ["Si", 0.6395, 0.5546, 0.6787], ["Si", 0.8416, 0.1828, 0.7534], ["N", 0.3943, 0.643, 0.7563], ["N", 0.0669, 0.345, 0.4466], ["Si", 0.6461, 0.247, 0.6695], ["O", 0.7264, 0.9842, 0.4646], ["O", 0.7555, 0.7962, 0.7534], ["Si", 0.6996, 0.913, 0.7855], ["O", 0.548, 0.3531, 0.9761], ["O", 0.5536, 0.3331, 0.4972], ["N", 0.1098, 0.6022, 0.5666], ["Si", 0.1421, 0.0395, 0.7366], ["O", 0.3502, 0.4553, 0.4385], ["N", 0.6515, 0.5386, 0.4477], ["Si", 0.0687, 0.9729, 0.5116], ["O", 0.4232, 0.9238, 0.6473], ["O", 0.1908, 0.3417, 0.5918], ["O", 0.2343, 0.9732, 0.5052], ["N", 0.3326, 0.4944, 0.8995], ["O", 0.1714, 0.0943, 0.4405], ["N", 0.4936, 0.1755, 0.6825], ["Si", 0.343, 0.5991, 0.7067], ["Si", 0.4563, 0.4953, 0.7858], ["Si", 0.9187, 0.6183, 0.6575], ["N", 0.4895, 0.8545, 0.4515], ["N", 0.7854, 0.3164, 0.7867], ["Si", 0.6663, 0.4574, 0.4972], ["O", 0.3229, 0.6952, 0.6103], ["O", 0.6732, 0.0607, 0.9721], ["O", 0.3612, 0.4947, 0.5522], ["O", 0.9952, 0.9281, 0.4657], ["N", 0.8555, 0.9605, 0.912], ["N", 0.9573, 0.6641, 0.7097], ["Si", 0.7576, 0.4566, 0.8201], ["O", 0.4354, 0.9027, 0.7252], ["Si", 0.3255, 0.3359, 0.5607], ["N", 0.4927, 0.3581, 0.7496], ["Si", 0.8934, 0.8041, 0.9368], ["Si", 0.3909, 0.8957, 0.5037], ["N", 0.4338, 0.6498, 0.9698], ["Si", 0.6169, 0.1922, 0.5802], ["O", 0.0253, 0.8784, 0.5517], ["N", 0.7604, 0.751, 0.9702], ["N", 0.324, 0.7872, 0.8272], ["O", 0.6455, 0.5729, 0.5344], ["N", 0.162, 0.5598, 0.9703], ["N", 0.7389, 0.1409, 0.5429], ["Si", 0.181, 0.773, 0.8578], ["Si", 0.375, 0.8312, 0.7718], ["N", 0.5968, 0.5051, 0.8146], ["Si", 0.6722, 0.3723, 0.7475], ["Si", 0.9037, 0.8854, 0.8639], ["Si", 0.4554, 0.882, 0.8474], ["O", 0.7531, 0.2488, 0.4364], ["N", 0.7569, 0.2603, 0.7103], ["Si", 0.4466, 0.2017, 0.4951], ["O", 0.0778, 0.9375, 0.6995], ["N", 0.7077, 0.5374, 0.7279], ["Si", 0.0581, 0.4449, 0.5909], ["O", 0.9388, 0.3431, 0.5712], ["N", 0.2417, 0.775, 0.9103], ["Si", 0.6871, 0.7123, 0.5603], ["N", 0.0122, 0.1496, 0.5121], ["O", 0.0054, 0.133, 0.7519], ["N", 0.8478, 0.4596, 0.8687], ["N", 0.8531, 0.4439, 0.9668], ["Si", 0.8087, 0.1003, 0.9378], ["O", 0.7893, 0.9156, 0.8294], ["N", 0.0298, 0.8391, 0.9721], ["Si", 0.2934, 0.619, 0.9337], ["Si", 0.4066, 0.0246, 0.6915], ["Si", 0.1214, 0.1935, 0.9343], ["Si", 0.2584, 0.5076, 0.8541], ["Si", 0.3061, 0.945, 0.9196], ["N", 0.2354, 0.2508, 0.9728], ["Si", 0.6687, 0.0029, 0.5136], ["O", 0.6936, 0.8525, 0.5329], ["O", 0.8468, 0.6861, 0.5726], ["O", 0.2216, 0.9284, 0.7676], ["Si", 0.8322, 0.6488, 0.7502], ["O", 0.2306, 0.7473, 0.4395], ["O", 0.8153, 0.3802, 0.5036], ["Si", 0.4537, 0.7683, 0.6306], ["O", 0.0596, 0.8862, 0.845], ["N", 0.0065, 0.7567, 0.6357], ["N", 0.2723, 0.1362, 0.7135], ["N", 0.4656, 0.2522, 0.577], ["Si", 0.9424, 0.5986, 0.8513], ["N", 0.1764, 0.0562, 0.9121], ["O", 0.9459, 0.648, 0.4406], ["N", 0.4537, 0.9667, 0.8911], ["Si", 0.0035, 0.7389, 0.5809], ["N", 0.4533, 0.1654, 0.4411], ["O", 0.5998, 0.4076, 0.6585], ["Si", 0.2907, 0.6438, 0.5605]]}, "structure_after_r2scan": {"lattice_angstrom": [[8.708, 4.354, 0.0], [-4.354, 8.708, 0.0], [0.0, 0.0, 31.37]], "sites_fractional": [["Si", 0.0283, 0.9984, 0.4194], ["Si", 0.3189, 0.1108, 0.4108], ["Si", 0.2076, 0.4054, 0.4142], ["Si", 0.5023, 0.5004, 0.4164], ["Si", 0.379, 0.7936, 0.415], ["Si", 0.6498, 0.9029, 0.4246], ["Si", 0.6054, 0.2039, 0.413], ["Si", 0.9069, 0.2998, 0.4167], ["Si", 0.7985, 0.5994, 0.4177], ["Si", 0.0906, 0.697, 0.4147], ["C", 0.2558, 0.2562, 0.3789], ["C", 0.3442, 0.9498, 0.3802], ["C", 0.448, 0.6495, 0.3819], ["C", 0.5529, 0.3543, 0.3805], ["C", 0.6436, 0.0459, 0.3821], ["C", 0.7395, 0.7556, 0.3872], ["C", 0.8543, 0.4506, 0.3825], ["C", 0.9551, 0.1432, 0.385], ["C", 0.0491, 0.8519, 0.3819], ["C", 0.1479, 0.5502, 0.3809], ["Si", 0.1026, 0.1997, 0.347], ["Si", 0.1973, 0.9002, 0.3459], ["Si", 0.2997, 0.5992, 0.3467], ["Si", 0.4045, 0.3034, 0.3456], ["Si", 0.4982, 0.9987, 0.3462], ["Si", 0.5982, 0.7015, 0.3482], ["Si", 0.7033, 0.4012, 0.347], ["Si", 0.7996, 0.0953, 0.3488], ["Si", 0.8933, 0.8036, 0.3491], ["Si", 0.9999, 0.5, 0.3467], ["C", 0.15, 0.05, 0.3123], ["C", 0.45, 0.15, 0.3123], ["C", 0.35, 0.45, 0.3123], ["C", 0.65, 0.55, 0.3123], ["C", 0.55, 0.85, 0.3123], ["C", 0.85, 0.95, 0.3123], ["C", 0.75, 0.25, 0.3123], ["C", 0.05, 0.35, 0.3123], ["C", 0.95, 0.65, 0.3123], ["C", 0.25, 0.75, 0.3123], ["Si", 0.0, 0.0, 0.2776], ["Si", 0.3, 0.1, 0.2776], ["Si", 0.2, 0.4, 0.2776], ["Si", 0.5, 0.5, 0.2776], ["Si", 0.4, 0.8, 0.2776], ["Si", 0.7, 0.9, 0.2776], ["Si", 0.6, 0.2, 0.2776], ["Si", 0.9, 0.3, 0.2776], ["Si", 0.8, 0.6, 0.2776], ["Si", 0.1, 0.7, 0.2776], ["C", 0.25, 0.25, 0.2429], ["C", 0.35, 0.95, 0.2429], ["C", 0.45, 0.65, 0.2429], ["C", 0.55, 0.35, 0.2429], ["C", 0.65, 0.05, 0.2429], ["C", 0.75, 0.75, 0.2429], ["C", 0.85, 0.45, 0.2429], ["C", 0.95, 0.15, 0.2429], ["C", 0.05, 0.85, 0.2429], ["C", 0.15, 0.55, 0.2429], ["Si", 0.1, 0.2, 0.2082], ["Si", 0.2, 0.9, 0.2082], ["Si", 0.3, 0.6, 0.2082], ["Si", 0.4, 0.3, 0.2082], ["Si", 0.5, 1.0, 0.2082], ["Si", 0.6, 0.7, 0.2082], ["Si", 0.7, 0.4, 0.2082], ["Si", 0.8, 0.1, 0.2082], ["Si", 0.9, 0.8, 0.2082], ["Si", 1.0, 0.5, 0.2082], ["C", 0.15, 0.05, 0.1735], ["C", 0.45, 0.15, 0.1735], ["C", 0.35, 0.45, 0.1735], ["C", 0.65, 0.55, 0.1735], ["C", 0.55, 0.85, 0.1735], ["C", 0.85, 0.95, 0.1735], ["C", 0.75, 0.25, 0.1735], ["C", 0.05, 0.35, 0.1735], ["C", 0.95, 0.65, 0.1735], ["C", 0.25, 0.75, 0.1735], ["Si", 0.0, 0.0, 0.1388], ["Si", 0.3, 0.1, 0.1388], ["Si", 0.2, 0.4, 0.1388], ["Si", 0.5, 0.5, 0.1388], ["Si", 0.4, 0.8, 0.1388], ["Si", 0.7, 0.9, 0.1388], ["Si", 0.6, 0.2, 0.1388], ["Si", 0.9, 0.3, 0.1388], ["Si", 0.8, 0.6, 0.1388], ["Si", 0.1, 0.7, 0.1388], ["C", 0.25, 0.25, 0.1041], ["C", 0.35, 0.95, 0.1041], ["C", 0.45, 0.65, 0.1041], ["C", 0.55, 0.35, 0.1041], ["C", 0.65, 0.05, 0.1041], ["C", 0.75, 0.75, 0.1041], ["C", 0.85, 0.45, 0.1041], ["C", 0.95, 0.15, 0.1041], ["C", 0.05, 0.85, 0.1041], ["C", 0.15, 0.55, 0.1041], ["Si", 0.1005, 0.1996, 0.069], ["Si", 0.2005, 0.8989, 0.0697], ["Si", 0.2996, 0.6002, 0.069], ["Si", 0.4, 0.3008, 0.0692], ["Si", 0.5008, 0.9993, 0.0691], ["Si", 0.6015, 0.6985, 0.069], ["Si", 0.6996, 0.4022, 0.0693], ["Si", 0.8003, 0.0992, 0.0698], ["Si", 0.9008, 0.796, 0.0692], ["Si", 0.9999, 0.4992, 0.0697], ["C", 0.1512, 0.0476, 0.035], ["C", 0.4521, 0.1492, 0.034], ["C", 0.3507, 0.449, 0.0347], ["C", 0.6504, 0.5504, 0.0328], ["C", 0.5524, 0.849, 0.034], ["C", 0.8498, 0.9494, 0.0353], ["C", 0.7516, 0.2509, 0.0347], ["C", 0.0509, 0.3521, 0.0348], ["C", 0.9493, 0.6433, 0.0344], ["C", 0.2495, 0.752, 0.0353], ["Si", 0.0048, 0.99, 0.0017], ["Si", 0.3006, 0.0987, 0.9995], ["Si", 0.2009, 0.4053, 0.9994], ["Si", 0.4966, 0.5023, 0.999], ["Si", 0.4004, 0.7996, 0.0], ["Si", 0.7046, 0.8897, 0.0015], ["Si", 0.5985, 0.2114, 0.0018], ["Si", 0.9029, 0.3033, 0.0016], ["Si", 0.802, 0.5927, 0.9975], ["Si", 0.1009, 0.6965, 0.0006], ["O", 0.9998, 0.4712, 0.637], ["Si", 0.8849, 0.2465, 0.5319], ["N", 0.2907, 0.2534, 0.5093], ["Si", 0.8777, 0.3745, 0.9147], ["N", 0.8806, 0.5854, 0.8011], ["O", 0.7543, 0.0448, 0.7621], ["O", 0.3265, 0.4244, 0.6959], ["N", 0.3757, 0.749, 0.529], ["O", 0.7084, 0.1709, 0.6238], ["O", 0.7741, 0.2381, 0.9141], ["N", 0.505, 0.0335, 0.5159], ["N", 0.1276, 0.6019, 0.8489], ["O", 0.5018, 0.6388, 0.6726], ["N", 0.356, 0.9499, 0.9738], ["Si", 0.3965, 0.272, 0.7122], ["N", 0.9514, 0.1436, 0.9719], ["O", 0.2405, 0.6943, 0.6904], ["Si", 0.1418, 0.2249, 0.482], ["N", 0.5441, 0.8849, 0.7997], ["Si", 0.0894, 0.7686, 0.6858], ["O", 0.3284, 0.4335, 0.8128], ["O", 0.7668, 0.6147, 0.6489], ["N", 0.9102, 0.7216, 0.8887], ["O", 0.0376, 0.3156, 0.9135], ["O", 0.5986, 0.7432, 0.6001], ["Si", 0.6533, 0.5441, 0.6785], ["Si", 0.8548, 0.1736, 0.7533], ["N", 0.406, 0.6322, 0.7565], ["N", 0.0701, 0.3421, 0.4465], ["Si", 0.6592, 0.2365, 0.6695], ["O", 0.7327, 0.9794, 0.4637], ["O", 0.7668, 0.7875, 0.7532], ["Si", 0.7115, 0.9047, 0.7852], ["O", 0.5496, 0.3514, 0.9768], ["O", 0.56, 0.3291, 0.4957], ["N", 0.1199, 0.5953, 0.5659], ["Si", 0.1555, 0.0283, 0.7363], ["O", 0.3522, 0.4547, 0.4383], ["N", 0.6554, 0.5367, 0.4474], ["Si", 0.0773, 0.9678, 0.5114], ["O", 0.436, 0.9127, 0.6475], ["O", 0.1992, 0.3342, 0.5913], ["O", 0.2424, 0.967, 0.5038], ["N", 0.3377, 0.4894, 0.9013], ["O", 0.1737, 0.0923, 0.4403], ["N", 0.5074, 0.1642, 0.6828], ["Si", 0.3558, 0.5881, 0.7068], ["Si", 0.4681, 0.4846, 0.786], ["Si", 0.9308, 0.6093, 0.6574], ["N", 0.4945, 0.8507, 0.4508], ["N", 0.8011, 0.3082, 0.7865], ["Si", 0.673, 0.4525, 0.4965], ["O", 0.3356, 0.6841, 0.61], ["O", 0.6764, 0.0581, 0.972], ["O", 0.3703, 0.4879, 0.551], ["O", 0.0016, 0.9239, 0.4657], ["N", 0.8602, 0.958, 0.9118], ["N", 0.9691, 0.6566, 0.7094], ["Si", 0.7704, 0.4485, 0.8197], ["O", 0.4501, 0.891, 0.7254], ["Si", 0.3332, 0.33, 0.5601], ["N", 0.5052, 0.3475, 0.7499], ["Si", 0.8962, 0.8014, 0.9368], ["Si", 0.3989, 0.8902, 0.5034], ["N", 0.4361, 0.6479, 0.9707], ["Si", 0.625, 0.1841, 0.5798], ["O", 0.0372, 0.8728, 0.5516], ["N", 0.7619, 0.75, 0.9703], ["N", 0.3343, 0.7821, 0.8277], ["O", 0.6559, 0.5664, 0.5341], ["N", 0.1639, 0.5586, 0.9708], ["N", 0.7459, 0.1353, 0.5419], ["Si", 0.1908, 0.7682, 0.858], ["Si", 0.3875, 0.8194, 0.7717], ["N", 0.6092, 0.493, 0.8143], ["Si", 0.6851, 0.3628, 0.7476], ["Si", 0.9133, 0.8813, 0.8641], ["Si", 0.4628, 0.8825, 0.8468], ["O", 0.755, 0.246, 0.4352], ["N", 0.7702, 0.25, 0.7102], ["Si", 0.4538, 0.1964, 0.4958], ["O", 0.0936, 0.9281, 0.6985], ["N", 0.7218, 0.5274, 0.7276], ["Si", 0.0676, 0.4385, 0.5903], ["O", 0.9465, 0.3397, 0.5699], ["N", 0.2489, 0.7733, 0.9107], ["Si", 0.6983, 0.7058, 0.5599], ["N", 0.0192, 0.1442, 0.5117], ["O", 0.0181, 0.1202, 0.752], ["N", 0.8574, 0.4557, 0.8687], ["N", 0.8545, 0.4424, 0.9671], ["Si", 0.8121, 0.0978, 0.9375], ["O", 0.8012, 0.9091, 0.829], ["N", 0.0313, 0.8376, 0.9725], ["Si", 0.297, 0.6171, 0.9341], ["Si", 0.4208, 0.0134, 0.6918], ["Si", 0.1264, 0.1913, 0.9346], ["Si", 0.2691, 0.5016, 0.8549], ["Si", 0.3133, 0.9434, 0.9194], ["N", 0.2375, 0.2494, 0.9736], ["Si", 0.6767, 0.9962, 0.513], ["O", 0.7026, 0.8457, 0.5321], ["O", 0.8579, 0.6811, 0.5719], ["O", 0.2342, 0.9154, 0.7669], ["Si", 0.8442, 0.6402, 0.7498], ["O", 0.2335, 0.7455, 0.4386], ["O", 0.8219, 0.3735, 0.5022], ["Si", 0.4658, 0.7574, 0.6306], ["O", 0.0694, 0.8815, 0.8455], ["N", 0.0189, 0.7476, 0.6354], ["N", 0.2866, 0.1249, 0.7138], ["N", 0.4744, 0.2454, 0.575], ["Si", 0.9524, 0.5942, 0.8512], ["N", 0.1837, 0.0557, 0.9123], ["O", 0.9482, 0.6475, 0.44], ["N", 0.4613, 0.9645, 0.8912], ["Si", 0.0146, 0.7323, 0.5807], ["N", 0.4561, 0.1609, 0.4412], ["O", 0.6127, 0.3969, 0.6588], ["Si", 0.3009, 0.6368, 0.5601]]}, "definitions": "The barrier for holes is the channel's valence edge less the insulator's, and that for electrons is the insulator's conduction edge less the channel's. By our own rule, the glass's valence edge passes over one filled level for every 20 anions, which in oxides usually puts it 0.2 to 0.7 eV under the highest, and with nitrogen can put it further. Its conduction edge passes over up to as many empty levels that are spread over fewer than ten atoms.", "run_times": ["r²SCAN and HSE06 on the channel's crystal in our DFT code (8 atoms): 9 s on 16 vCPUs (AMD EPYC).", "melt, quench and vibrations of the glass with PET-MAD, 6 runs (125 atoms): 1,807 to 3,124 s each on 4 vCPUs (AMD EPYC).", "r²SCAN relaxation of the glass in our DFT code, 5 runs (125 atoms): 89 to 434 s each on 16 vCPUs (AMD EPYC).", "levels of the glass in our DFT code, once with HSE06 and twice with dielectric-dependent PBE0, 5 runs (125 atoms): 281 to 481 s each on 16 vCPUs (AMD EPYC, Intel Xeon).", "r²SCAN relaxation of the glass in our DFT code, with no result: 279 s on 16 vCPUs (AMD EPYC).", "melt and quench of the insulator on the channel with PET-MAD, 10 runs (250 atoms): 589 to 2,887 s each on 16 vCPUs (AMD EPYC, Intel Xeon).", "r²SCAN relaxation of the stack in our DFT code, 10 runs (250 atoms): 67 to 218 s each on 16 vCPUs (AMD EPYC, Intel Xeon)."]}